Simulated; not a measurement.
{"property": "adsorption energy beyond DFT", "adsorbate": "H2O", "adsorbate_name": "water", "adsorbate_formula": "H2O", "surface": "bare cubic TaN(100), distorted", "series": ["Adsorption of the hydrides of C, N, O and F on bare cubic TaN(100), distorted, changing the element", "Adsorption of the hydrides of group 16 on bare cubic TaN(100), distorted, changing the element", "Adsorption of water and the alcohols, ROH, on bare cubic TaN(100), distorted, changing the group R", "Adsorption of OHx on bare cubic TaN(100), distorted, changing the number of H", "Adsorption of oxidants on bare cubic TaN(100), distorted, changing the oxidant", "Adsorption of H2O on the bare (100) faces of cubic nitrides and carbides, changing the compound"], "definition": "The energy of the slab with one adsorbate, less those of the relaxed clean slab and the free adsorbate, so that a negative one means binding. It has no zero-point, thermal or spin–orbit term.", "slab": "The slab was cut from the bulk crystal, with 3 atomic layers. The lowest is held at the bulk's places. The best arrangements from annealing with the learned potential PET-MAD-S were at most 0.01 eV lower in DFT. Its cell has 48 Ta and 48 N, and one adsorbate on one side, which is 0.65 per nm².", "structures": "A value beyond DFT is from single points on r²SCAN+rVV10's lattice and structures, and not at its own minimum. The structure with the adsorbate is the lowest found in which it stays whole, from poses that learned potentials proposed. Its O is bonded to 1 Ta of the surface.", "methods": {"RPA": "Exact exchange and the RPA's correlation on PBEsol's orbitals, with PAW, cutoffs of 570 eV for the orbitals and 200 eV for the response, and the DFT code's own corrections for that cutoff and for the mesh. It takes the whole slab, without spin, in a cell 20 Å high, with a shifted 2×2 mesh, and the free adsorbate in a box. The slab has Fermi–Dirac smearing of 0.1 eV.", "the functionals": "Plane-wave PAW DFT, with a dipole correction and Gaussian smearing of 0.2 eV, extrapolated to none. r²SCAN+rVV10 relaxed the slabs at a cutoff of 570 eV with a Γ-centred 3×3 mesh. rev-vdW-DF2, vdW-DF2 and RPBE each relaxed the lowest structure and its references again, with no search of its own (so a looser form may be lower in it) and with the slab scaled to its own lattice, at 510 eV (570 for vdW-DF2). The free adsorbate is in a box, at Γ with 0.01 eV of smearing. The DFT code's cutoffs are the middle of a smooth edge, and its single points have its search for lower electronic states. The slab's runs have no spin."}, "known_errors": {"beyond DFT": "This sort of face and adsorbate is unchecked against measurements. In tests of convergence alone, a finer mesh or a higher response cutoff moved the RPA by 0.01 eV (1%) on average.", "the functionals": "Against 5 measured energies of small molecules on RuO₂, IrO₂ and TiN, r²SCAN+rVV10 failed our check. It missed them by 0.47 eV on average (41% of their mean), mostly binding too strongly. The other methods' errors in the energies were 31% in rev-vdW-DF2, 17% in vdW-DF2 and 36% in RPBE. Against the RPA on its own structures, on Cu, Ru, Mo and TiN, r²SCAN+rVV10 bound molecules more strongly by 0.42 eV on average (44%, in 38 cases), and atoms and radicals by 0.45 eV (12%, in 17). rev-vdW-DF2 did so by 21% and 13%. In 70 random cases, two searches that were at least as thorough as this one differed by over 0.05 eV in five (by up to 1.2 eV, or about 50%), and in a sixth only one of them found a minimum with the molecule whole. So a lower structure is missed in a few per cent or more. In 25 cases, 1.3 to 2 times the area moved the energy by 0.02 eV on average (1%), and 0.19 at most. On ten metallic faces two more held layers moved CO's and O's energies by 0.06 eV on average (2%), and by 0.13 at most. "}, "notes": ["Real cubic TaN has vacancies. This perfect, thin slab distorts, which lifts one top N in four and lowers the energy by about 0.17 eV for each top Ta. That pattern is this cell's, not a measured one, and an adsorbate can change it.", "The energies here count from a higher, metastable form.", "In r²SCAN+rVV10 the search also met a lower product of a reaction, so the whole adsorbate is at best metastable."], "adsorption_energy_eV": {"RPA": -0.83, "r²SCAN+rVV10": -1.07, "rev-vdW-DF2": -0.91, "vdW-DF2": -0.83, "RPBE": -0.47}, "agreement": "All the methods agree on the sign.", "structure": {"about": "In Å, from the slab's nearest atom, with z along the outward normal.", "cell_ang": [[12.409, 0.0, 0.0], [0.0, 12.409, 0.0], [0.0, 0.0, 22.0]], "adsorbate": ["O -1.58 -1.59 1.53", "H -1.27 -2.45 1.85", "H -0.85 -0.95 1.71"], "nearest_atoms_of_the_slab": ["N 0.00 0.00 0.00", "Ta -1.48 -1.51 -0.72", "N 0.03 -3.14 -0.44", "N -3.10 -3.14 -0.63", "N -3.16 -0.01 -0.63", "Ta 1.40 -1.45 -0.73", "Ta -1.43 1.43 -0.76", "Ta -1.44 -4.78 -0.76", "Ta -4.80 -1.65 -0.77", "Ta 1.41 1.41 -0.75"]}, "run_times": ["the RPA on PBEsol's orbitals, in the DFT code, 2 runs (96 to 99 atoms): 366 to 545 s each on one H200.", "the RPA on PBEsol's orbitals, for the free adsorbate, in the DFT code (3 atoms): 14 s on one H200."]}